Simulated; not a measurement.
{"formula": "Sr2MgFeO6", "space_group": "Fm-3m", "property": "magnetic ground state among collinear orders", "method": {"name": "r²SCAN+U (U = 2.5 eV on Fe)", "program": "dft", "known_error": "On oxides and halides with a U in our tests, it told rightly whether a magnet has a net moment or is an antiferromagnet in 158 of 184, missed measured ordered moments by 0.3 μB on average, and gave an order to 10 of 11 that really have none. Its competing phases and elements may have used any of our builds. Put on one zero, their energies agreed within 0.13 meV per atom in nine of ten, but about one magnetic run in fifty ended in another state."}, "notes": ["The moments are spins alone, and a site's is that within a sphere whose radius is about 0.4 of its atom's shortest bond."], "caution": "Some of these results are doubtful; see the notes after them.", "values": {"magnetic_order": "ferromagnetic", "kind_of_order_is_decided_in_this_method": true, "net_moment_μB_per_formula_unit": 4.0, "magnetisation_T": 0.4, "site_moments_μB": {"Fe": 2.51, "O": 0.18}, "spin_polarisation_at_fermi_level_percent": -100, "whole_band_gap_of_the_insulating_spin_eV": 1.23, "list_of_orders": [{"order": "parallel spins", "energy_meV_per_magnetic_atom": 0}, {"order": "spins opposed in 1/4 of the Fe–Fe pairs at 5.47 Å", "energy_meV_per_magnetic_atom": 24}, {"order": "spins opposed in half of the Fe–Fe pairs at 5.47 Å", "energy_meV_per_magnetic_atom": 52}, {"order": "spins opposed in 2/3 of the Fe–Fe pairs at 5.47 Å", "energy_meV_per_magnetic_atom": 63}]}, "structure": {"cell": {"a": 7.736}, "sites": [["Sr", "8c", 0.25, 0.25, 0.25], ["Mg", "4a", 0, 0, 0], ["Fe", "4b", 0.5, 0.5, 0.5], ["O", "24e", 0.2625, 0, 0]], "relaxed_in": "r²SCAN+U (U = 2.5 eV on Fe)", "starting_structure": "a calculated one from the Alexandria database"}, "ground_state": {"method": "r²SCAN+U", "program": "dft", "energy_above_hull_meV_per_atom": 57}, "notes_on_the_results": {"notes": ["By their coarse meshes of k-points, the list's energies can be several meV off.", "The polarisation is averaged over about 0.1 eV, and is negative since it favours the minority spin.", "This is the lowest state found from 12 collinear starts. The list's distances and energies, per Fe, are from rougher runs with fewer k-points, on the structure relaxed from parallel spins. With the two compared states relaxed and with the full k-points, the best other state of short period (spins opposed in half of the pairs at 5.47 Å) lies 47 meV per Fe higher. An order that turns over less often, as with two layers up and two down, or unevenly, as with one spin in four, lies closer to parallel spins, at +22 meV per Fe with the full k-points, but isn't counted as the best other state. The list leaves out the state without moments, which lies at +2612.", "The Fe ions lie on a symmetry axis and, by a rough count from the net moment, may have their d level partly filled. Uniform strains that split it led to no clearly lower state, but no run started from a Jahn–Teller distortion that alternates from ion to ion. So r²SCAN+U could have missed a gap that needs such a distortion, or an order of the orbitals or charges.", "The electrons with a U may settle in several states, and this is the lowest that a search found in this cell.", "It is a half-metal, with its gap in the majority spin.", "The crystal comes out as a metal with its U, which suits insulators: a U favours moments, and an order of charges or orbitals that would open a gap can be missed."]}}